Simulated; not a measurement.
{"formula": "Nb2S9", "space_group": "P-1", "property": "point defect", "of": {"defect": "Nb vacancy", "site": ["Nb", "2i", 0.4133, 0.3958, 0.3591]}, "method": {"name": "HSE06 supercell at one k-point, with the atoms held where r²SCAN+rVV10 left them after a search in PBEsol, and corrected for its size", "program": "VASP 6.6.1, with our DFT code for the band gap and the permittivities, and pydefect 0.10.1 for the correction"}, "notes": ["Charges from +3 to −3 were calculated, in a supercell of 66 atoms whose images lie 11.2 Å apart. There, at one mean-value k-point, away from Γ, VASP relaxed 18 defect structures with PBEsol, and then, with r²SCAN+rVV10, the best at each charge that the defect held. A relaxation stops, often at its first step in the second functional, once it is predicted to gain under 4 meV more in the first or 8 meV in the second, and that gain is counted. One that runs out of steps may have up to 50 meV left. The size correction (after Kumagai and Oba) uses a static permittivity of 5.3 to 9.1 by axis. Of two sites it is on the one that is lowest at a charge of +1, by 0.29 eV in PBEsol. Its other charges were started only there, and on another site its levels may differ.", "The remaining notes are on the crystal's structure and ground state.", "The gap in r²SCAN+rVV10 is typically 20 to 30% too narrow, by our tests."], "caution": "Some of these results are doubtful; see the notes after them.", "structure": {"cell": {"a": 7.793, "b": 8.143, "c": 7.886, "alpha": 98.66, "beta": 91.12, "gamma": 94.31}, "sites": [["Nb", "2i", 0.0921, 0.1371, 0.1006], ["Nb", "2i", 0.4133, 0.3958, 0.3591], ["S", "2i", 0.0087, 0.5847, 0.7934], ["S", "2i", 0.0323, 0.8592, 0.1928], ["S", "2i", 0.0916, 0.3104, 0.4102], ["S", "2i", 0.1781, 0.0031, 0.8114], ["S", "2i", 0.2301, 0.4304, 0.084], ["S", "2i", 0.3503, 0.6933, 0.4632], ["S", "2i", 0.3978, 0.0927, 0.2061], ["S", "2i", 0.4258, 0.3343, 0.6635], ["S", "2i", 0.4398, 0.7371, 0.8947]], "relaxed_in": "r²SCAN+rVV10", "starting_structure": "a guess, made by putting other elements into another crystal's structure, and relaxing or resizing it with learned potentials"}, "values": {"host_band_gap_eV": 2.04, "stable_charges": [0, -1, -2], "further_charges_may_be_stable": true, "transition_levels": [{"charges": "0/-1", "above_valence_band_eV": 0.62, "below_conduction_band_eV": 1.43}, {"charges": "-1/-2", "above_valence_band_eV": 1.61, "below_conduction_band_eV": 0.43}]}, "ground_state": {"method": "r²SCAN+rVV10", "program": "our DFT code", "energy_above_hull_meV_per_atom": 26, "magnetic_order": "none"}, "notes_on_the_results": {"notes": ["From another starting structure this defect rearranged the whole cell, so a lower form exists, its energies are upper limits, and its levels may be wrong.", "VASP then ran HSE06 on five of the defect's structures and on the perfect cell, with the atoms held. Those are the states that were stable in r²SCAN or might become so, and the hybrid hasn't tested any other charge. The valence-band top is the perfect cell's highest level, moved by r²SCAN's step from its k-point to the true top, and the gap of 2.0 eV is HSE06's by our DFT code.", "As the Fermi level rises through the gap, the defect's charge goes from 0 to −1, then −2. (0/−1) lies 0.62 eV above the valence-band top and 1.43 eV below the conduction-band bottom. (−1/−2) lies 1.61 eV above the valence-band top and 0.43 eV below the conduction-band bottom. No positive state was found to be stable in the gap (though the crossing (+1/0) lies only 0.06 eV inside the valence band).", "Counting from the valence-band top, the study from r²SCAN+rVV10's energies, in the same gap, has (+1/0) at 0.07 eV; (0/−1) at 0.83 eV; (−1/−2) at 1.38 eV.", "At a charge of 0, with one unpaired electron, its 8 nearest S (at first 2.47 to 2.64 Å away) move by up to 0.2 Å outwards and 0.6 Å inwards, and its nearest Nb (at first 2.84 Å away) moves by under 0.05 Å on average, and two S have formed a bond of 2.01 Å. At a charge of −1, its 8 nearest S (at first 2.47 to 2.64 Å away) move by up to 0.5 Å outwards and 0.5 Å inwards, and its nearest Nb (at first 2.84 Å away) moves about 0.1 Å inwards, and two S have formed a bond of 2.27 Å. At a charge of −2, with one unpaired electron and 67% of the atoms' spin on two S, its 8 nearest S (at first 2.47 to 2.64 Å away) move by up to 0.5 Å outwards and 0.5 Å inwards, and its nearest Nb (at first 2.84 Å away) moves by under 0.05 Å on average, and two S have formed a bond of 2.27 Å.", "The study in r²SCAN has these doubts, which the hybrid hasn't tested. Two or more of the vacancy's holes can bond the anions around it in many ways, and the search began from few of those. In our tests on cations' vacancies a wider one lowered some states by over 1 eV, and changed the stable charges of 25 of 38, mostly by adding a positive one low in the gap. So at the charges that hold that many holes the energy may be too high, and a stable charge or a level may be missing or wrong.", "In r²SCAN another spin lay about as low at a charge of 0. The hybrid wasn't run with that spin, so such a charge may be more stable than it seems here.", "In the study in r²SCAN, the last electron at a charge of −2 is bound hardly more deeply, if at all, than one that traps itself in the perfect crystal, which gains 0.58 eV with its self-interaction avoided. So it may belong or pass to the host, and that charge may not be stable.", "The remark that a lower form exists rests on a run at a charge of −5, beyond the charges that were calculated here. So a further charge may be stable, but that doesn't show a lower form at any of these."], "on_the_method": {"known_error": "This sort of defect wasn't checked systematically, but donors' levels deeper than 0.1 eV were 0.3 eV from measured ones on average, and anion vacancies' 0.5 eV."}}, "run_times": {"this_property": ["Our DFT code, r²SCAN single point (22 atoms, 3×3×3 k-mesh): 8 s on 4 vCPUs (AMD EPYC).", "Our DFT code, r²SCAN single point (22 atoms, 90 k-points): 12 s on 16 vCPUs (AMD EPYC).", "Our DFT code, r²SCAN single point with band energies, 3 runs (22 atoms, 3×3×3 k-mesh): from 7 s (bands at 15 k-points) to 18 s (bands at 107 k-points) on 16 vCPUs (AMD EPYC), summing to 35 s.", "Our DFT code, HSE06 single point with band energies (22 atoms, 36 k-points, bands at 3 k-points): 4.4 min on 32 vCPUs (AMD EPYC).", "Our DFT code, r²SCAN single point with band energies (22 atoms, 48 k-points, bands at 4 k-points): 10 s on 16 vCPUs (AMD EPYC).", "Our DFT code, r²SCAN DFPT Γ-point phonons, permittivity and Born charges with their ground state (22 atoms, 48 k-points, further k-points of its own for the field's response): 2.6 min on 16 vCPUs (AMD EPYC).", "pydefect, finite-size charge corrections, 22 runs: 2 to 4 s each on 4 vCPUs, summing to 56 s.", "Its runs, timed or not, include those on the perfect crystal, and the semilocal search for the defect's structures."]}}